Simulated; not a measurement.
{"material": "Ag(111) on Mo-ended SrMoO₃(001) (cubic perovskite structure)", "family": "metal films on metallic oxides", "design": {"metal": "Ag(111)", "substrate": "SrMoO3(001):Mo"}, "interface": "Ag(111) on Mo-ended SrMoO₃(001) (cubic perovskite structure)", "metal_structure": "fcc", "model": "A clean film on a clean face, at 0 K. It is strained to a common cell with at least six of its atoms to a layer, and never to a smaller one or a multiple of that, even where the two lattices match, so it usually meets the face at many different sites. The work of adhesion is the work to part them, or twice the metal's surface energy if that is less. The contact angle follows from it by the Young–Dupré equation.", "method": "r²SCAN+rVV10 with PAW at 450 eV, in the DFT code. The learned potential PET-MAD searched for the face's reconstruction and the film's placing, and DFT relaxed the lowest that it found, with the ceramic's lower half held and the film's outer layers rigid. There is no dipole correction. Each material's crystal and surface energy, and an insulator's band edges, were calculated once beforehand, and aren't among this design's timed runs.", "check_against_measurements": {"summary": "No measurement of wetting was found for these crystals, so the values are unchecked. On insulating oxides and halides, the same method's changes were 0.73 J/m² off, against 0.84 for predicting none.", "properties": {}}, "warnings": ["This face's ending names its highest atoms, or an ionic crystal's highest cation, which needn't make up its whole outer plane."], "caution": "Some of these results are doubtful; see the notes after them.", "work_of_adhesion_J_per_m2": 1.31, "work_to_part_J_per_m2": 1.31, "work_to_part_before_sides_relax_J_per_m2": 1.47, "work_to_part_by_PET_MAD_J_per_m2": 0.87, "given_back_as_sides_relax_J_per_m2": {"film": 0.01, "ceramic": 0.16}, "contact_angle_degrees": 87, "metal_surface_energy_J_per_m2": 1.24, "ceramic_surface_energy_mean_of_both_faces_J_per_m2": 1.56, "first_layer_above_highest_ceramic_atom_angstrom": 2.73, "first_layer_to_nearest_ceramic_atom": {"Ag–Sr": {"least_angstrom": 4.58, "mean_angstrom": 4.85, "film_atoms": 12, "film_atoms_near_the_least": 7, "near_means_within_angstrom": 0.35}, "Ag–O": {"least_angstrom": 2.77, "mean_angstrom": 3.01, "film_atoms": 12, "film_atoms_near_the_least": 9, "near_means_within_angstrom": 0.35}, "Ag–Mo": {"least_angstrom": 2.88, "mean_angstrom": 3.18, "film_atoms": 12, "film_atoms_near_the_least": 7, "near_means_within_angstrom": 0.35}}, "in_the_top_angstrom_of_a_cell_of_the_bare_face": "2 O and 1 Mo", "area_angstrom2": 78.4, "film_principal_strains": [-0.0281, -0.0648], "angle_as_laid_between_film_shortest_in_plane_bond_and_face_shortest_repeat_degrees": 14.0, "k_mesh": [5, 2, 1], "crystals": ["SrMoO₃ is indexed in Pm-3m, with a = 3.961 Å, as DFT relaxed it. It started from the Materials Project's entry mp-18747, which PET-MAD relaxed first."], "structure_relaxed_by_PET_MAD": {"cell_angstrom": [[3.961, 3.961, 0.0], [-7.922, 11.883, 0.0], [0.0, 0.0, 31.023]], "elements": ["Sr", "Sr", "Sr", "Sr", "Sr", "O", "O", "O", "O", "O", "Mo", "Mo", "Mo", "Mo", "Mo", "O", "O", "O", "O", "O", "O", "O", "O", "O", "O", "Sr", "Sr", "Sr", "Sr", "Sr", "O", "O", "O", "O", "O", "Mo", "Mo", "Mo", "Mo", "Mo", "O", "O", "O", "O", "O", "O", "O", "O", "O", "O", "Sr", "Sr", "Sr", "Sr", "Sr", "O", "O", "O", "O", "O", "Mo", "Mo", "Mo", "Mo", "Mo", "O", "O", "O", "O", "O", "O", "O", "O", "O", "O", "Ag", "Ag", "Ag", "Ag", "Ag", "Ag", "Ag", "Ag", "Ag", "Ag", "Ag", "Ag", "Ag", "Ag", "Ag", "Ag", "Ag", "Ag", "Ag", "Ag", "Ag", "Ag", "Ag", "Ag", "Ag", "Ag", "Ag", "Ag", "Ag", "Ag", "Ag", "Ag", "Ag", "Ag", "Ag", "Ag", "Ag", "Ag", "Ag", "Ag", "Ag", "Ag", "Ag", "Ag", "Ag", "Ag", "Ag", "Ag"], "positions_angstrom": [[-1.969, 9.906, 5.728], [-5.93, 9.906, 5.728], [-5.93, 13.867, 5.728], [1.992, 5.946, 5.728], [-1.969, 5.946, 5.728], [-3.965, 7.921, 5.5], [-3.965, 11.882, 5.5], [3.957, 3.96, 5.5], [-0.004, 3.96, 5.5], [-0.004, 7.921, 5.5], [-3.961, 7.923, 7.504], [-3.962, 11.884, 7.504], [-0.0, 0.001, 7.504], [-0.0, 3.962, 7.504], [-0.0, 7.923, 7.504], [-1.981, 7.923, 7.519], [-1.981, 11.884, 7.519], [-5.942, 11.884, 7.519], [1.98, 3.962, 7.519], [-1.981, 3.962, 7.519], [-3.961, 9.903, 7.52], [-3.961, 13.864, 7.52], [0.0, 1.981, 7.52], [0.0, 5.942, 7.52], [-3.961, 5.942, 7.52], [-1.98, 9.902, 9.514], [-5.941, 9.902, 9.514], [1.98, 1.98, 9.514], [1.98, 5.941, 9.514], [-1.98, 5.941, 9.514], [-3.961, 7.922, 9.514], [-3.961, 11.883, 9.514], [0.0, 0.0, 9.514], [-0.0, 3.961, 9.514], [-0.0, 7.922, 9.514], [-3.96, 7.92, 11.476], [-3.961, 11.882, 11.478], [-0.001, -0.0, 11.478], [-0.001, 3.962, 11.476], [-0.0, 7.921, 11.477], [-1.979, 7.922, 11.46], [-1.98, 11.883, 11.458], [-5.941, 11.883, 11.462], [1.981, 3.962, 11.46], [-1.98, 3.961, 11.456], [-3.958, 9.901, 11.459], [-3.958, 13.862, 11.461], [0.003, 1.98, 11.458], [0.003, 5.941, 11.459], [-3.958, 5.94, 11.456], [-1.986, 9.909, 13.624], [-5.944, 9.904, 13.616], [-5.944, 13.864, 13.616], [1.983, 5.94, 13.624], [-1.984, 5.942, 13.627], [-3.962, 7.917, 13.445], [-3.955, 11.876, 13.448], [-7.928, 11.888, 13.449], [-0.005, 3.961, 13.446], [0.005, 7.924, 13.446], [-3.961, 7.931, 15.436], [-3.969, 11.895, 15.445], [-7.916, 11.879, 15.445], [0.006, 3.966, 15.437], [-0.002, 7.925, 15.436], [-1.98, 7.928, 15.35], [-1.981, 11.905, 15.386], [-5.941, 11.877, 15.356], [1.978, 3.969, 15.372], [-1.981, 3.96, 15.38], [-3.955, 9.904, 15.371], [-3.971, 13.867, 15.356], [0.017, 1.983, 15.386], [0.004, 5.945, 15.354], [-3.968, 5.944, 15.376], [1.277, 9.193, 18.191], [1.925, 6.567, 18.18], [-5.326, 15.789, 18.163], [-2.692, 15.15, 18.199], [-2.02, 12.477, 18.109], [-1.348, 9.84, 18.19], [3.26, 11.174, 18.244], [3.918, 8.533, 18.286], [-3.357, 17.78, 18.11], [-0.687, 17.108, 18.206], [-0.046, 14.472, 18.16], [0.617, 11.834, 18.283], [1.748, 10.691, 20.71], [2.406, 8.055, 20.717], [-4.854, 17.298, 20.657], [-2.214, 16.64, 20.685], [-1.555, 13.994, 20.651], [-0.9, 11.359, 20.698], [-0.235, 8.718, 20.713], [4.393, 10.034, 20.721], [-2.868, 19.269, 20.682], [-4.194, 14.658, 20.698], [0.427, 15.977, 20.672], [1.087, 13.342, 20.703], [2.221, 12.2, 23.17], [2.882, 9.559, 23.17], [3.542, 6.919, 23.17], [-1.74, 18.141, 23.17], [-1.079, 15.501, 23.17], [-0.419, 12.86, 23.17], [0.241, 10.219, 23.17], [0.901, 7.579, 23.17], [1.561, 4.938, 23.17], [-3.72, 16.161, 23.17], [-3.06, 13.52, 23.17], [-2.4, 10.88, 23.17], [1.341, 9.119, 25.522], [2.001, 6.478, 25.522], [-5.26, 15.721, 25.522], [-2.62, 15.061, 25.522], [-1.96, 12.42, 25.522], [-1.299, 9.779, 25.522], [3.322, 11.1, 25.522], [3.982, 8.459, 25.522], [-3.28, 17.701, 25.522], [-0.639, 17.041, 25.522], [0.021, 14.4, 25.522], [0.681, 11.76, 25.522]]}, "structure_relaxed_by_DFT": {"cell_angstrom": [[3.961, 3.961, 0.0], [-7.922, 11.883, 0.0], [0.0, 0.0, 31.023]], "elements": ["Sr", "Sr", "Sr", "Sr", "Sr", "O", "O", "O", "O", "O", "Mo", "Mo", "Mo", "Mo", "Mo", "O", "O", "O", "O", "O", "O", "O", "O", "O", "O", "Sr", "Sr", "Sr", "Sr", "Sr", "O", "O", "O", "O", "O", "Mo", "Mo", "Mo", "Mo", "Mo", "O", "O", "O", "O", "O", "O", "O", "O", "O", "O", "Sr", "Sr", "Sr", "Sr", "Sr", "O", "O", "O", "O", "O", "Mo", "Mo", "Mo", "Mo", "Mo", "O", "O", "O", "O", "O", "O", "O", "O", "O", "O", "Ag", "Ag", "Ag", "Ag", "Ag", "Ag", "Ag", "Ag", "Ag", "Ag", "Ag", "Ag", "Ag", "Ag", "Ag", "Ag", "Ag", "Ag", "Ag", "Ag", "Ag", "Ag", "Ag", "Ag", "Ag", "Ag", "Ag", "Ag", "Ag", "Ag", "Ag", "Ag", "Ag", "Ag", "Ag", "Ag", "Ag", "Ag", "Ag", "Ag", "Ag", "Ag", "Ag", "Ag", "Ag", "Ag", "Ag", "Ag"], "positions_angstrom": [[-1.969, 9.906, 5.728], [-5.93, 9.906, 5.728], [-5.93, 13.867, 5.728], [1.992, 5.946, 5.728], [-1.969, 5.946, 5.728], [-3.965, 7.921, 5.5], [-3.965, 11.882, 5.5], [3.957, 3.96, 5.5], [-0.004, 3.96, 5.5], [-0.004, 7.921, 5.5], [-3.961, 7.923, 7.504], [-3.962, 11.884, 7.504], [-0.0, 0.001, 7.504], [-0.0, 3.962, 7.504], [-0.0, 7.923, 7.504], [-1.981, 7.923, 7.519], [-1.981, 11.884, 7.519], [-5.942, 11.884, 7.519], [1.98, 3.962, 7.519], [-1.981, 3.962, 7.519], [-3.961, 9.903, 7.52], [-3.961, 13.864, 7.52], [0.0, 1.981, 7.52], [0.0, 5.942, 7.52], [-3.961, 5.942, 7.52], [-1.98, 9.902, 9.514], [-5.941, 9.902, 9.514], [1.98, 1.98, 9.514], [1.98, 5.941, 9.514], [-1.98, 5.941, 9.514], [-3.961, 7.922, 9.514], [-3.961, 11.883, 9.514], [0.0, 0.0, 9.514], [0.0, 3.961, 9.514], [0.0, 7.922, 9.514], [-3.959, 7.922, 11.47], [-3.959, 11.884, 11.472], [0.0, 0.002, 11.472], [-0.0, 3.963, 11.47], [0.001, 7.923, 11.471], [-1.979, 7.922, 11.453], [-1.979, 11.885, 11.452], [-5.94, 11.883, 11.455], [1.981, 3.964, 11.454], [-1.98, 3.962, 11.451], [-3.959, 9.903, 11.454], [-3.962, 13.865, 11.457], [0.001, 1.982, 11.452], [0.0, 5.943, 11.455], [-3.961, 5.942, 11.451], [-1.978, 9.906, 13.596], [-5.939, 9.909, 13.596], [-5.936, 13.867, 13.597], [1.984, 5.944, 13.596], [-1.975, 5.948, 13.6], [-3.958, 7.923, 13.417], [-3.958, 11.885, 13.421], [-7.918, 11.889, 13.422], [0.001, 3.962, 13.418], [0.004, 7.929, 13.417], [-3.958, 7.931, 15.43], [-3.96, 11.892, 15.432], [-7.915, 11.885, 15.434], [0.008, 3.966, 15.43], [0.004, 7.927, 15.423], [-1.976, 7.931, 15.345], [-1.977, 11.898, 15.387], [-5.935, 11.882, 15.364], [1.982, 3.968, 15.372], [-1.975, 3.961, 15.374], [-3.956, 9.905, 15.372], [-3.963, 13.871, 15.364], [0.015, 1.986, 15.392], [0.008, 5.947, 15.343], [-3.963, 5.95, 15.376], [1.271, 9.192, 18.117], [1.923, 6.568, 18.131], [-5.33, 15.79, 18.158], [-2.7, 15.158, 18.159], [-2.023, 12.478, 18.109], [-1.353, 9.846, 18.141], [3.258, 11.181, 18.2], [3.918, 8.527, 18.253], [-3.365, 17.781, 18.1], [-0.686, 17.106, 18.174], [-0.051, 14.479, 18.151], [0.604, 11.842, 18.249], [1.758, 10.683, 20.634], [2.408, 8.051, 20.651], [-4.851, 17.299, 20.619], [-2.208, 16.637, 20.628], [-1.55, 13.991, 20.607], [-0.894, 11.351, 20.652], [-0.228, 8.717, 20.642], [4.401, 10.031, 20.655], [-2.86, 19.264, 20.636], [-4.187, 14.652, 20.639], [0.435, 15.973, 20.632], [1.098, 13.336, 20.646], [2.217, 12.197, 23.072], [2.877, 9.556, 23.072], [3.538, 6.915, 23.072], [-1.744, 18.138, 23.072], [-1.084, 15.497, 23.072], [-0.424, 12.857, 23.072], [0.237, 10.216, 23.072], [0.897, 7.576, 23.072], [1.557, 4.935, 23.072], [-3.724, 16.157, 23.072], [-3.064, 13.517, 23.072], [-2.404, 10.876, 23.072], [1.337, 9.116, 25.425], [1.997, 6.475, 25.425], [-5.265, 15.717, 25.425], [-2.624, 15.057, 25.425], [-1.964, 12.417, 25.425], [-1.304, 9.776, 25.425], [3.318, 11.096, 25.425], [3.978, 8.456, 25.425], [-3.284, 17.698, 25.425], [-0.644, 17.038, 25.425], [0.017, 14.397, 25.425], [0.677, 11.756, 25.425]]}, "notes_on_the_results": {"known_limit": "The work to part is the strained film's, while the metal's surface energy is the unstrained one. The contact angle, the cap on the work of adhesion and any interface energy therefore mix the two, and may be biased where the strain changes the film's area by over 5%, as it does in this cell. The size of that bias wasn't calculated. There is no Hubbard U, and no spin unless the metal is a magnet, so the oxide's metal ions at the cut face may be poorly described. "}, "run_times": ["search of a film's placings with PET-MAD (123 atoms): 100 s on 16 vCPUs (AMD EPYC).", "r²SCAN+rVV10 relaxation of a slab, 5 runs (48 to 123 atoms): 83 to 350 s each on 16 vCPUs (AMD EPYC, Intel Xeon)."]}